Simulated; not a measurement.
{"formula": "GeSi", "crystal": "ordered SiGe", "space_group": "F-43m", "property": "how much a point defect lowers the lattice thermal conductivity", "of": {"defect": "Fe on Si's site", "site": "4c (0.25, 0.25, 0.25)", "charge": 0, "unpaired_electrons": 4, "masses_amu": {"Fe": 55.8, "Si": 28.1}, "1e20_per_cm3_as_percent_of_the_atoms": 0.21}, "method": {"programs": "VASP 6.6.1, with our own scripts for the relaxations and force constants", "steps": ["The defect's spin and starting structure were taken from a separate search of ours in VASP, among several structures. By that search's energies in r²SCAN, set against HSE06's band edges, this is its stable charge for Fermi levels from 0 to 0.5 eV above the valence-band top, in a gap of 1.09 eV.", "The aim was to relax it in r²SCAN in supercells of 64 and 216 sites, and in HSE06 and PBEsol in 64, and to take its force constants from moving the nearby atoms by ±0.02 Å, for its scattering of phonons. The runs have a cutoff of 420 eV and one k-point, away from Γ, but for r²SCAN's relaxation in the small supercell, which has 4 symmetric ones."], "sites_in_the_supercells": {"small": 64, "large": 216}}, "no_result": "Relaxed in r²SCAN, in the small supercell with 4 symmetric k-points, its highest filled level lies only 0.04 eV below the lowest empty one of that spin. Its vibrations would then mix those levels, which force constants don't describe.", "structure": {"host": {"cell_in_Å": {"r²SCAN": {"a": 5.553}, "HSE06": {"a": 5.546}, "PBEsol": {"a": 5.56}}, "sites_in_r²SCAN": [["Ge", "4a", 0.0, 0.0, 0.0], ["Si", "4c", 0.25, 0.25, 0.25]], "starting_structure": "a calculated one from the Materials Project"}}, "run_times": ["r²SCAN relaxation in VASP (64 atoms): 564 s on 32 vCPUs (AMD EPYC)."]}